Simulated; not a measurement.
{"formula": "CoAl", "space_group": "Pm-3m", "property": "dilute substitutional solute", "of": {"solute": "V"}, "method": {"name": "r²SCAN supercell, relaxed in a fixed cell and corrected for its strain", "program": "dft", "known_error": "In pure non-magnetic metals, plain r²SCAN missed 22 measured heats of solution by 0.13 eV on average and up to 0.5, 32 changes of volume by 0.6 Å³ and up to 3.8, with transition metals' the worst, and 18 bindings with a vacancy by 0.07 eV and up to 0.2, and all three heats at saturation were 0.3 to 0.7 eV too high; no compound was checked; no magnet was checked in this functional."}, "notes": ["One atom of V took the place of one of Al or Co in an antiferromagnetic supercell of 64 atoms that repeats every 9.8 Å, and the atoms were relaxed in the fixed cell. Each of two unlike sites was calculated.", "The remaining notes are on the crystal's structure and ground state.", "r²SCAN can give a metal moments that are too large, or that the real one lacks, and can choose the wrong order."], "caution": "The crystal's structure or ground state is in some doubt; see the notes after the results.", "values": {"replaces": "Al", "heat_of_solution_from_its_element_eV": -0.34, "chemical_potential_of_the_replaced_atom_for_that_heat_from_its_element_eV": -1.07, "heat_of_solution_at_saturation_eV": 0.34, "change_of_volume_Å3_per_solute_atom": 1.3}, "structure": {"cell": {"a": 2.834}, "sites": [["Co", "1a", 0, 0, 0], ["Al", "1b", 0.5, 0.5, 0.5]], "relaxed_in": "r²SCAN", "starting_structure": "a calculated one from the Materials Project"}, "ground_state": {"method": "r²SCAN", "program": "dft", "energy_above_hull_meV_per_atom": 0, "magnetic_order": "antiferromagnetic"}, "notes_on_the_results": {"notes": ["Its heat of solution on Al is −0.34 eV, counted from bcc V (space group Im-3m), so dissolving it gives off heat. That is for the growth of the host that favours the solute most, with a chemical potential, counted from the element at 0 K, of −1.07 eV for Al, in equilibrium with elemental Co. The heat would be 0.42 eV on Co, in the growth that favours each. So those differences needn't be site preferences. The V prefers the site of Al to that of Co by 1.60 eV where the host is grown poorest in Al, and the site of Co to that of Al by 0.08 eV where it is poorest in Co. At saturation the heat on Al is 0.34 eV, with chemical potentials, counted from the elements at 0 K, of −0.18 eV for V and −0.57 eV for Al, in equilibrium with solid Co₂VAl from the Materials Project. The higher the heat at saturation, the less dissolves.", "With the V on Al, relaxing moves the nearest atoms: 8 Co by 0.03 Å inwards; 6 Al by 0.01 Å outwards. The V stays on the site, and as nearest neighbours has 8 Co at 2.43 Å and 6 Al at 2.82 to 2.89 Å. By the cell's stress and the host's bulk modulus, each atom of V would swell the crystal by 1.3 Å³, or 11% of a mean atom's volume. The V has next to no moment.", "On Co the V would change the volume by +6.5 Å³, has a moment of 1.87 μB, and has 8 Al at 2.52 Å and 6 Co at 2.81 to 2.89 Å.", "No site between the atoms was calculated. Each cell was relaxed again after the V had been pushed 0.3 Å off its place, so that no symmetry could hold it. That gained no more than 0.02 eV. A lower form may still have been missed. Zero-point motion and the entropy of vibrations are left out.", "The remaining notes are on the crystal's structure and ground state.", "In its magnetic order, a distortion strains the crystal by up to 1.7%, which is averaged out in the structure that is given."]}, "run_times": {"this_property": ["Choice of a supercell: 4 s on 16 vCPUs (AMD EPYC).", "r²SCAN single point, 3 runs (4 atoms, 3,072 k-points, spin-polarised): 14 to 16 s each on 4 vCPUs (AMD EPYC), summing to 46 s.", "r²SCAN single point, 6 runs (64 atoms, spin-polarised): from 33 s (3×3×3 k-mesh) to 2.8 min (192 k-points) on 16 vCPUs (AMD EPYC), summing to 7.8 min.", "r²SCAN relaxation in a fixed cell, 6 runs (64 atoms, 3×3×3 k-mesh, spin-polarised): from 43 s (4 steps) to 4.8 min (5 steps) on 16 vCPUs (AMD EPYC), summing to 11 min.", "Together these used 5.0 vCPU-hours.", "Its runs, timed or not, include those on the perfect crystal, but not any shared ones behind its elements' energies and its competing phases."]}}